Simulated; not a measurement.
{"material": "amorphous SiO₂/largely crystalline HfO₂ with an oxide layer of 75% Ti and 25% C", "family": "dipole layers between amorphous silica and largely crystalline hafnia", "design": {"dopant": "Ti", "codopant": "C", "share": 25}, "added_cations_1e14_per_cm2": {"C": 1.81, "Ti": 5.44}, "method": "Learned potentials made this structure. NEP89 quenched the two films, and PET-MAD relaxed them, and then, with every mass set to 25 u, melted the middle of the stack at 5000 K, held it at 3200 K for 4.5 ps, cooled it to 1400 K in 9 ps and then to 100 K, and relaxed it. r²SCAN at 500 eV (PAW, Γ point, dipole correction) then relaxed it for up to 12 steps, towards 0.12 eV/Å. Atoms tagged 0 stayed where the potentials put them, and those tagged 2 moved as one body. The undoped stacks' and crystalline oxides' values were calculated beforehand in the DFT code, with the same PAW files. A threshold shift is the vacuum step of a blank, which is the same stack with a layer of HfO₂, less this stack's. In trials with C alone, no chain of bonds joined the silica to the hafnia in 12 of 16 cells. The shift of such a cell is that of two separate faces with the oxide between them, and not of a bonded gate stack. About half of the carbon was free CO₂.", "check_against_measurements": "This method missed its check: for six elements, differences between mean shifts were 0.32 V off, where 0.25 was allowed and predicting no change gives 0.44. That supports a large change's direction, and not its size. The other quantities are unchecked. No measured shift was compared for C. Measured with Ti alone, in other stacks: about +0.25 V for 1 nm of its oxide (Maeng et al., Applied Physics Letters 96, 082905, 2010).", "limits": "There is no silicon channel, gate metal or fixed charge, and the layer was put at the interface by hand. The potentials have no explicit long-range electrostatics. PET-MAD's energies favour large dipoles more than r²SCAN's do, so it probably exaggerates differences between layers. The slab's free faces can set its gap. The melt's height is fixed by an assumed volume for each oxide, which the added thickness mostly repeats.", "note": "This is one small glass. Its step scatters from glass to glass by 0.6 to 1.2 V, depending on the layer, so only the mean of many is a prediction. A state's shares are as the DFT code divides it among the atoms, and another division would give other shares.", "zero_of_the_shifts": "The blank only adds HfO₂ to HfO₂, which should shift nothing, yet its vacuum step lies 0.26 ± 0.05 V from that of the stack with no layer, for an unknown cause. So the zero of these shifts is unsure by about that much, and those from the blank were mostly more negative than the measured ones. This layer's mean shift is negative from the blank and positive from the stack with no layer, so the calculation doesn't show which way it moves a threshold.", "threshold_shift_of_all_cells_V": {"mean": -0.143, "standard_error": 0.059, "cells": 124, "mean_from_the_stack_with_no_layer": 0.131}, "r2SCAN": {"vacuum_step_hafnia_less_silica_eV": -1.319, "slab_gap_eV": 3.404, "highest_filled_state_shares": {"O": 0.95, "Si": 0.0, "Hf": 0.04, "Ti": 0.01, "C": 0.0}, "lowest_empty_state_shares": {"O": 0.2, "Si": 0.02, "Hf": 0.0, "Ti": 0.77, "C": 0.0}, "threshold_shift_V": -0.24, "largest_force_left_eV_per_angstrom": 0.108, "dopants": {"C": {"effective_coordination_number": 2.49, "oxygen_bond_angstrom": 1.22, "share_of_its_oxygens_on_Si": 0.0, "share_of_its_oxygens_on_Hf": 0.4}, "Ti": {"effective_coordination_number": 4.45, "oxygen_bond_angstrom": 1.882, "share_of_its_oxygens_on_Si": 0.29, "share_of_its_oxygens_on_Hf": 0.67}}, "Si_O_Si_bridges": 44, "oxygens_on_one_Si": 8, "O_O_bonds": 0}, "structure_from_the_learned_potentials": {"cell_angstrom": [10.5, 10.5, 29.0], "elements": "O O Si O O O O Si Si O O Si O O O Si O O Si Si Si O O Si O O O Si O O Si Si O O O O O Si Si O O O Si Si O O Si O O Si O O O O O O O O O Si O Si Si O O O O Si Si O O Si O Hf O Hf O Hf Hf O O Hf Hf O O O O Hf O O O O O O O Hf O Hf O Hf O Hf O O Hf O O Hf O O O Hf O Hf O O O O O Hf O O O Hf O O O O Hf Hf O Hf Hf Hf O O O Hf O O O O O Hf O O O O Ti O O O Ti Ti O Ti O O O Ti O O Ti C O O C O", "tags": "011101000101001110010010000011001100010010101110111010100001101011110111112211121121222211222112111112122111222222221111121112121221121222211222111111111111111111111111", "positions_angstrom": [[2.293, 9.936, 7.045], [0.472, 3.393, 14.414], [2.872, 10.056, 14.195], [2.758, 5.799, 10.447], [10.026, 10.475, 7.25], [6.961, 8.171, 11.778], [7.614, 9.796, 5.941], [3.198, 8.731, 6.45], [0.568, 2.601, 8.518], [4.673, 1.87, 12.447], [9.346, 1.275, 5.153], [4.391, 0.373, 11.944], [1.461, 1.271, 8.526], [9.196, 4.045, 5.284], [3.887, 0.444, 15.137], [7.201, 6.17, 9.388], [7.346, 10.348, 10.22], [6.15, 9.936, 8.097], [1.002, 10.329, 7.944], [6.702, 4.679, 11.854], [3.392, 6.002, 7.327], [3.493, 7.612, 7.603], [5.728, 7.549, 14.019], [0.441, 7.893, 5.65], [5.853, 1.203, 6.135], [0.282, 7.858, 7.292], [1.754, 5.787, 7.393], [6.083, 5.442, 6.592], [7.685, 7.72, 9.41], [4.752, 0.346, 10.331], [0.398, 6.431, 8.102], [9.341, 2.633, 6.074], [8.518, 5.214, 9.646], [3.826, 3.374, 10.483], [2.081, 8.043, 5.378], [0.166, 2.857, 6.976], [4.703, 9.292, 5.969], [2.962, 4.41, 9.605], [6.062, 10.117, 6.48], [10.09, 9.16, 5.069], [2.588, 3.595, 12.742], [6.029, 2.026, 8.596], [2.729, 6.935, 11.634], [9.2, 10.286, 5.845], [0.86, 9.452, 9.289], [1.551, 3.77, 9.135], [0.406, 8.327, 10.326], [9.614, 5.577, 7.506], [10.294, 4.359, 11.615], [4.044, 3.293, 12.082], [9.738, 2.806, 9.505], [6.267, 6.156, 8.035], [3.299, 8.492, 14.293], [4.55, 5.86, 6.125], [5.349, 9.829, 12.699], [10.116, 6.56, 5.138], [7.469, 5.895, 5.819], [5.995, 3.833, 6.596], [8.076, 2.392, 7.053], [6.072, 0.486, 9.345], [10.316, 8.08, 16.642], [9.087, 5.544, 5.93], [9.106, 3.95, 10.504], [3.85, 4.76, 8.296], [9.471, 8.78, 10.963], [2.0, 6.144, 12.877], [6.261, 5.66, 10.62], [7.866, 8.82, 10.598], [6.465, 2.39, 7.078], [7.727, 3.5, 11.299], [0.284, 6.835, 9.635], [5.542, 8.226, 12.568], [6.458, 7.188, 19.973], [8.094, 0.94, 19.749], [4.679, 0.536, 21.922], [8.171, 1.798, 23.501], [3.074, 7.076, 20.137], [6.393, 5.608, 14.797], [1.129, 6.215, 19.832], [6.417, 2.949, 23.929], [4.638, 6.185, 15.776], [6.443, 8.629, 18.526], [9.918, 4.384, 22.398], [9.958, 1.969, 19.992], [4.679, 5.786, 21.916], [9.924, 0.507, 23.875], [1.168, 0.541, 21.917], [4.673, 7.046, 23.498], [1.352, 2.681, 18.386], [1.403, 10.134, 14.938], [9.927, 8.199, 23.928], [8.175, 8.514, 22.114], [4.676, 8.513, 22.109], [6.413, 9.912, 20.267], [9.816, 3.952, 16.273], [4.672, 1.798, 23.501], [8.335, 2.329, 18.194], [4.767, 5.807, 19.737], [0.725, 10.364, 17.96], [6.523, 3.222, 17.726], [0.048, 5.492, 14.887], [1.169, 1.799, 23.499], [2.944, 8.701, 16.865], [1.168, 3.265, 22.108], [1.171, 7.049, 23.494], [2.964, 1.958, 20.278], [8.269, 4.872, 18.117], [9.947, 3.533, 18.558], [6.428, 0.508, 23.872], [4.671, 3.26, 22.106], [2.921, 5.756, 23.86], [9.924, 9.636, 22.401], [8.167, 5.792, 21.917], [2.92, 4.379, 22.395], [8.169, 3.264, 22.11], [1.163, 5.789, 21.914], [1.334, 7.986, 18.733], [2.819, 4.62, 20.111], [4.691, 7.317, 18.3], [9.827, 8.728, 18.709], [0.459, 5.42, 18.093], [2.922, 8.196, 23.926], [6.283, 1.922, 19.615], [4.675, 0.754, 19.861], [9.894, 4.636, 20.276], [6.422, 5.756, 23.874], [4.69, 4.204, 18.388], [6.422, 8.198, 23.931], [9.367, 6.186, 16.726], [6.427, 9.631, 22.403], [8.179, 0.541, 21.919], [1.134, 0.884, 19.785], [8.111, 6.005, 19.837], [6.42, 4.383, 22.4], [2.845, 9.871, 20.167], [9.919, 2.95, 23.928], [2.922, 0.507, 23.868], [8.173, 7.046, 23.502], [2.92, 2.948, 23.926], [9.845, 7.225, 20.121], [10.026, 9.981, 20.285], [1.174, 8.516, 22.104], [9.918, 5.757, 23.87], [2.925, 9.632, 22.401], [1.66, 8.13, 11.332], [7.858, 6.52, 15.626], [8.142, 9.94, 18.404], [5.742, 9.074, 16.445], [3.181, 8.424, 18.869], [2.92, 0.024, 12.62], [8.266, 7.413, 18.163], [5.236, 4.305, 12.549], [1.239, 9.277, 16.535], [4.482, 7.9, 15.591], [3.962, 1.648, 18.012], [4.852, 0.361, 16.687], [4.7, 9.826, 18.458], [4.233, 7.537, 11.82], [10.07, 0.88, 12.62], [1.082, 4.593, 12.924], [1.251, 1.614, 11.211], [7.421, 5.36, 13.098], [3.083, 3.129, 18.856], [10.452, 4.238, 15.204], [6.529, 4.044, 15.982], [6.183, 1.466, 16.718], [0.414, 1.236, 11.917], [6.494, 4.688, 20.265]]}, "structure_after_r2SCAN": {"cell_angstrom": [10.5, 10.5, 29.0], "elements": "O O Si O O O O Si Si O O Si O O O Si O O Si Si Si O O Si O O O Si O O Si Si O O O O O Si Si O O O Si Si O O Si O O Si O O O O O O O O O Si O Si Si O O O O Si Si O O Si O Hf O Hf O Hf Hf O O Hf Hf O O O O Hf O O O O O O O Hf O Hf O Hf O Hf O O Hf O O Hf O O O Hf O Hf O O O O O Hf O O O Hf O O O O Hf Hf O Hf Hf Hf O O O Hf O O O O O Hf O O O O Ti O O O Ti Ti O Ti O O O Ti O O Ti C O O C O", "tags": "011101000101001110010010000011001100010010101110111010100001101011110111112211121121222211222112111112122111222222221111121112121221121222211222111111111111111111111111", "positions_angstrom": [[2.293, 9.936, 7.045], [0.402, 3.33, 14.333], [2.671, 10.075, 13.966], [2.699, 5.791, 10.414], [10.026, 10.475, 7.25], [6.902, 8.181, 11.736], [7.614, 9.796, 5.941], [3.198, 8.731, 6.45], [0.568, 2.601, 8.518], [4.685, 1.85, 12.399], [9.346, 1.275, 5.153], [4.328, 0.38, 11.855], [1.461, 1.271, 8.526], [9.196, 4.045, 5.284], [3.644, 0.455, 14.949], [7.195, 6.156, 9.385], [7.332, 10.356, 10.214], [6.15, 9.936, 8.097], [1.002, 10.329, 7.944], [6.686, 4.642, 11.814], [3.392, 6.002, 7.327], [3.493, 7.612, 7.603], [5.59, 7.52, 13.913], [0.441, 7.893, 5.65], [5.853, 1.203, 6.135], [0.282, 7.858, 7.292], [1.754, 5.787, 7.393], [6.083, 5.442, 6.592], [7.69, 7.704, 9.405], [4.723, 0.351, 10.26], [0.398, 6.431, 8.102], [9.341, 2.633, 6.074], [8.494, 5.18, 9.627], [3.84, 3.382, 10.466], [2.081, 8.043, 5.378], [0.166, 2.857, 6.976], [4.703, 9.292, 5.969], [2.955, 4.407, 9.596], [6.062, 10.117, 6.48], [10.09, 9.16, 5.069], [2.545, 3.496, 12.693], [6.029, 2.026, 8.596], [2.672, 6.909, 11.618], [9.2, 10.286, 5.845], [0.867, 9.441, 9.283], [1.55, 3.754, 9.141], [0.372, 8.338, 10.326], [9.614, 5.577, 7.506], [10.262, 4.357, 11.57], [4.019, 3.263, 12.065], [9.735, 2.788, 9.483], [6.267, 6.156, 8.035], [3.124, 8.514, 14.052], [4.55, 5.86, 6.125], [5.232, 9.812, 12.632], [10.116, 6.56, 5.138], [7.469, 5.895, 5.819], [5.995, 3.833, 6.596], [8.076, 2.392, 7.053], [6.067, 0.493, 9.329], [10.096, 8.054, 16.406], [9.087, 5.544, 5.93], [9.083, 3.913, 10.48], [3.85, 4.76, 8.296], [9.439, 8.806, 10.96], [2.003, 6.071, 12.863], [6.232, 5.624, 10.59], [7.837, 8.821, 10.581], [6.465, 2.39, 7.078], [7.696, 3.448, 11.264], [0.239, 6.848, 9.627], [5.46, 8.22, 12.477], [6.216, 7.158, 19.71], [7.882, 0.891, 19.515], [4.447, 0.521, 21.683], [7.939, 1.783, 23.262], [2.851, 7.061, 19.915], [6.108, 5.513, 14.616], [0.893, 6.189, 19.602], [6.185, 2.934, 23.691], [4.325, 6.14, 15.519], [6.224, 8.606, 18.28], [9.685, 4.368, 22.16], [9.739, 1.948, 19.778], [4.446, 5.77, 21.678], [9.692, 0.492, 23.636], [0.936, 0.526, 21.678], [4.441, 7.03, 23.259], [1.116, 2.641, 18.157], [1.17, 10.108, 14.645], [9.695, 8.183, 23.689], [7.942, 8.499, 21.876], [4.444, 8.497, 21.87], [6.187, 9.889, 20.025], [9.575, 3.904, 16.061], [4.44, 1.783, 23.262], [8.122, 2.277, 17.981], [4.529, 5.795, 19.496], [0.507, 10.337, 17.716], [6.326, 3.223, 17.581], [-0.142, 5.426, 14.675], [0.937, 1.783, 23.261], [2.674, 8.683, 16.627], [0.936, 3.25, 21.869], [0.938, 7.034, 23.256], [2.742, 1.956, 20.06], [8.021, 4.815, 17.896], [9.718, 3.49, 18.339], [6.196, 0.492, 23.634], [4.439, 3.244, 21.867], [2.688, 5.741, 23.621], [9.692, 9.62, 22.162], [7.935, 5.776, 21.679], [2.688, 4.364, 22.157], [7.936, 3.249, 21.871], [0.931, 5.774, 21.676], [1.102, 7.948, 18.521], [2.567, 4.604, 19.872], [4.436, 7.282, 18.04], [9.609, 8.686, 18.48], [0.208, 5.4, 17.864], [2.689, 8.181, 23.687], [6.061, 1.894, 19.405], [4.446, 0.738, 19.63], [9.663, 4.62, 20.041], [6.19, 5.741, 23.635], [4.45, 4.165, 18.187], [6.189, 8.182, 23.692], [9.142, 6.149, 16.488], [6.195, 9.616, 22.165], [7.947, 0.525, 21.68], [0.91, 0.868, 19.553], [7.888, 5.98, 19.603], [6.188, 4.368, 22.162], [2.603, 9.858, 19.926], [9.687, 2.934, 23.689], [2.689, 0.491, 23.629], [7.941, 7.03, 23.263], [2.688, 2.932, 23.687], [9.615, 7.211, 19.91], [9.792, 9.969, 20.036], [0.941, 8.5, 21.865], [9.686, 5.742, 23.631], [2.692, 9.616, 22.162], [1.591, 8.098, 11.36], [7.544, 6.414, 15.525], [7.918, 9.897, 18.166], [5.504, 9.045, 16.244], [2.94, 8.403, 18.634], [2.805, 0.089, 12.406], [8.065, 7.372, 17.944], [5.205, 4.296, 12.551], [0.982, 9.28, 16.266], [4.246, 7.875, 15.394], [3.69, 1.595, 17.794], [4.626, 0.354, 16.499], [4.464, 9.788, 18.244], [4.185, 7.512, 11.701], [8.503, 0.394, 13.36], [1.046, 4.528, 12.866], [-0.296, 1.253, 12.031], [7.387, 5.34, 13.048], [2.845, 3.114, 18.627], [10.28, 4.18, 15.037], [6.216, 3.967, 15.806], [5.973, 1.416, 16.597], [-1.144, 0.822, 12.699], [6.267, 4.661, 20.011]]}, "run_times": ["melt and quench of 2 cells with the learned potential PET-MAD, 64 runs (168 atoms): 2,254 to 6,858 s each on 4 vCPUs (AMD EPYC, Intel Xeon).", "r²SCAN relaxation, 124 runs (168 atoms): 97 to 1,110 s each on 16 vCPUs (AMD EPYC, Intel Xeon).", "HSE06 single point, 4 runs (168 atoms): 434 to 783 s each on 16 vCPUs (AMD EPYC, Intel Xeon)."]}